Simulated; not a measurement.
{"material": "amorphous Y₂O₃ on GaSb", "family": "amorphous insulators on silicon, germanium and other cubic channels", "design": {"channel": "GaSb", "host": "Y", "guest": "Y", "share": 0.4, "nitrogen": 0}, "what": "band alignment of amorphous Y₂O₃ and GaSb(001), as the mean of 10 stacks", "method": "A stack is periodic, with two abrupt interfaces on GaSb(001), and has no native oxide, interlayer, hydrogen or fixed charge. Both of the channel's faces end in Ga. The insulator has just enough extra anions to take the electrons of the faces' cut bonds. The insulator was melted and quenched between the faces by the learned potential PET-MAD, with every mass set to 25 u, under restraints that keep the channel whole, its back bonds free of anions, the anions apart and the film unpolarised. Then r²SCAN relaxed it for up to about eight steps at one k-point, with the channel's inner planes held, and lined up the two sides by the potentials at their atoms. The insulator's edges are medians over 6 cells of the glass alone, which PET-MAD quenched and r²SCAN relaxed. They are from PBE0 with 1/ε∞ of exact exchange, in one snapshot of PET-MAD's zero-point and 300 K vibrations. The channel's edges are HSE06's at r²SCAN's lattice, with the valence edge raised as spin–orbit coupling raises r²SCAN's. The code is our DFT code, but for the channel's lattice and spin–orbit shift and the glass's ε∞, which are VASP's. The optical permittivity is from r²SCAN in VASP.", "check_against_measurements": {"summary": "This method failed its check, against internal photoemission from one group on 12 channels and photoemission from seven groups on silicon. Between channels, a change in the insulator's conduction edge over the channel's valence edge was 0.68 eV off (root mean square), where 0.5 was allowed and predicting no change gives 0.70. A change of insulator was 0.69 eV off for electrons, against 0.64, and 0.87 for holes, against 0.92. Without silica, both were about twice as far off as predicting no change. Against internal photoemission, the conduction edges of insulators other than silica lay 0.5 eV too low on silicon, on average, and 0.5 eV too high on germanium. Barriers for holes were 0.7 eV too high on average, and Al₂O₃'s and HfO₂'s on silicon 0.9 to 2.3 eV too high. Nine of the alloy channels weren't compared, SiGe among them. The channel's gap, which the barrier for electrons subtracts, is unchecked, as are the density, the permittivity and the bonds.", "properties": {}}, "caveats": ["The potential feels no long-range field, and it sets where the ions near the interface end up, and so the interface's dipole. Melting eight pairs again in r²SCAN moved their mean barriers by up to 0.7 eV, and the standard errors leave that out.", "A stack has a gap if r²SCAN gives it over 0.3 eV at its one k-point. The others are averaged in, and the mean is unsound if they are the majority.", "By our own rule, a cell is partly crystallised if its cations' strongest Bragg peak is over half a perfect crystal's. Glassy ones have 0.15 to 0.4 of it, and some lie between.", "The hybrid's gaps of these glasses can miss those of real films by about 2 eV either way. Silica's is 9.9 eV against a measured 8.9 (Afanas'ev and Stesmans, 2000)."], "percent_of_stacks_with_a_gap": 90.0, "channel_gap_ev": 0.516, "values": {"electron_barrier_ev": 1.888, "hole_barrier_ev": 3.059, "insulator_gap_ev": 5.463, "density_g_cm3": 4.997, "optical_permittivity": 3.81}, "standard_errors_of_sampling": {"electron_barrier_ev": 0.08, "hole_barrier_ev": 0.06, "insulator_gap_ev": 0.091, "density_g_cm3": 0.03, "optical_permittivity": 0.018}, "standard_deviation_between_stacks_ev": 0.159, "with_the_glass_edges_from": {"r2scan": {"electron_barrier_ev": 1.225, "hole_barrier_ev": 2.018}, "hse06": {"electron_barrier_ev": 1.495, "hole_barrier_ev": 2.743}, "dielectric_dependent_pbe0_at_rest": {"electron_barrier_ev": 1.873, "hole_barrier_ev": 3.219}}, "partly_crystallised_but_counted_with_the_rest": {"stacks": "1 of 10", "cells_of_the_glass": "3 of 6"}, "definitions": "The barrier for holes is the channel's valence edge less the insulator's, and that for electrons is the insulator's conduction edge less the channel's. By our own rule, the glass's valence edge passes over one filled level for every 20 anions, which in oxides usually puts it 0.2 to 0.7 eV under the highest, and with nitrogen can put it further. Its conduction edge passes over up to as many empty levels that are spread over fewer than ten atoms.", "run_times": ["r²SCAN and HSE06 on the channel's crystal in our DFT code (8 atoms): 64 s on 16 vCPUs (AMD EPYC).", "melt, quench and vibrations of the glass with PET-MAD, 6 runs (100 atoms): 794 to 1,457 s each on 4 vCPUs (AMD EPYC, Intel Xeon).", "r²SCAN relaxation of the glass in our DFT code, 6 runs (100 atoms): 71 to 793 s each on 16 vCPUs (AMD EPYC, Intel Xeon).", "levels of the glass in our DFT code, once with HSE06 and twice with dielectric-dependent PBE0, 6 runs (100 atoms): 268 to 374 s each on 16 vCPUs (AMD EPYC, Intel Xeon).", "melt and quench of the insulator on the channel with PET-MAD, 10 runs (250 atoms): 678 to 2,025 s each on 16 vCPUs (AMD EPYC, Intel Xeon).", "r²SCAN relaxation of the stack in our DFT code, 10 runs (250 atoms): 273 to 934 s each on 16 vCPUs (AMD EPYC, Intel Xeon)."]}